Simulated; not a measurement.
{"property": "core-level binding energies and their shifts (XPS)", "surface": "Ge(100)-(2×1), with one H on each dimer atom", "species": "What this step leaves on the surface.", "step": "Ligand exchange on a hydrogen-ended face, on Ge(100)-(2×1), with one H on each dimer atom: Ti(NMe₂)₄ binds at Ge–H and loses NMe₂ as HNMe₂", "equation": "Ge–H* + Ti(NMe₂)₄ → Ge–Ti(NMe₂)₃* + HNMe₂", "notation": "A star marks what is bound to the surface. NMe₂ is dimethylamido.", "molecules": ["Ti(NMe₂)₄, tetrakis(dimethylamido)titanium (TDMAT)", "HNMe₂, dimethylamine"], "structure_from": "r²SCAN+rVV10 in our DFT code relaxed it, after a search with a learned potential. In that functional the step's energy is -0.47 eV, where a negative one is downhill. That doesn't show that the step occurs, and the product may have lower forms.", "series": ["Core levels after a step on several surfaces: Ti(NMe₂)₄ binds at X–H and loses NMe₂ as HNMe₂, changing the surface", "Core levels after a step on Ge(100)-(2×1), with one H on each dimer atom: M(NMe₂)₄ binds at Ge–H and loses NMe₂ as HNMe₂, changing the central atom M", "Core levels after a step on Ge(100)-(2×1), with one H on each dimer atom: TiL₄ binds at Ge–H and loses L as HL, changing the ligand L"], "slab": "The slab was cut from the bulk crystal, with 7 atomic layers and an H-capped back. The lowest 2 layers and their H are held. Here its cell has 56 Ge, 41 H, Ti, 6 C and 3 N in all, on 1.28 nm², which makes 0.78 of the added species per nm².", "definition": "A binding energy is the energy that takes one electron out of that atom's core shell, with the other electrons relaxed and the nuclei held, as in the main line of an X-ray photoelectron spectrum (XPS). It counts from the clean face's vacuum level, with the substrate's own lines held where they are on the clean face, as spectra are aligned in practice. A measured spectrum counts from the sample's Fermi level, and so lies several eV lower, so it's the distances between the lines here, the substrate's included, that compare with one. A shift is this line less the other, so that a positive one is a higher binding energy. Its initial-state part is the change in the depth of the shell's Kohn–Sham level without a hole, and its final-state part is the rest, which is negative where the hole is better screened. Satellites, multiplets and vibrations are left out.", "method": "Plane-wave PAW DFT in VASP 6.6.1, in r²SCAN, HSE06 and PBEsol, all on that one structure, with a cutoff of 450 eV, real-space projectors, Gaussian smearing of 0.05 eV, a shifted 2×2 mesh, and the Coulomb kernel cut off across the vacuum. The PAW files are Ge_d, H, Ti_sv, C and N_GW. Each energy is the difference of two self-consistent total energies, with and without the hole (ΔSCF). The hole is spherical and has no spin, and the rest of the core is frozen. The runs have no spin. The electron leaves the slab. Our own classical correction turns the thin slab, with a hole in every cell, into a thick solid with one hole. It treats the hole as a charge in a layered dielectric (after Komsa and Pasquarello, Phys. Rev. Lett. 110, 095505, 2013), whose permittivity is the slab's own answer to a field in r²SCAN. With a hole the bands' fillings are held, with few or no empty bands, so VASP's warnings of too few bands and of their order are expected. The energy is minimised until a step gains under 3 meV, or for at most 16 steps (twice, if those still gain over 30), in PBEsol from the ground state's orbitals, and then in each other functional from the last one's. That aims at the state which grows out of the ground state, though where the hole pulls an empty level down, electrons can drift into it. Ge's 3d shell is in the valence, so a hole in its 3p shell stands in for one in 3d. HSE06 took one point of that mesh, plus r²SCAN's change from there to the whole mesh. Charges are Bader's, from critic2, and count the hole's own. They're only a rough guide to a shift, since a hole makes its atom's basin swell, and the border between two atoms of one element moves easily. So a species' gain of Bader electrons overstates what the hole draws from the slab, most of all where its atom is bonded to the surface. A bond here is a distance within about 0.4 Å of the sum of two covalent radii.", "scale": "The calculation gives only differences, so each functional is made to match one measured line of each element, which no shift depends on: Ti 2p3/2 at 453.8 eV from the Fermi level in titanium (as given by the X-Ray Data Booklet), with HSE06 made to match r²SCAN on TiCl4 gas instead; N 1s at 405.52 eV in NH3 gas (as given by Jana and Herbert, 2023); C 1s at 290.84 eV in CH4 gas (as given by Wang and Chong, 2025); Ge 3d5/2 at 36.85 eV in GeH4 gas (our estimate from the unresolved doublet's 36.9 eV in Perry and Jolly, 1973, on a later calibration). ", "known_errors": "Our lab check was on bare and ended faces of Si, Ge, diamond and SiC, small organic molecules on Si and Ge, and bare III–V faces. r²SCAN missed 31 measured shifts between two lines of one element in one sample by 0.12 eV on average, or 25% of their mean size (HSE06 by 0.12 eV and PBEsol by 0.14 eV), and by 0.6 at most, and had the right sign in 24 of the 25 of 0.2 eV or more. It missed 6 distances between lines of unlike elements by 0.17 eV on average, or 0.06% (HSE06 by 0.16 eV and PBEsol by 0.24 eV), and by 0.3 at most. In a change of those from one species or surface to another it missed by 0.23 eV, or 25% of the changes' mean size. That met our own marks. It had no case like this one, with such a species on this sort of substrate, so these values' errors may be larger. A transition metal's own line in a compound is less sure: r²SCAN missed 6 measured shifts of Ti, Cr, Fe and Co between gases by 0.45 eV on average, or 18% (HSE06 by 0.30 eV). The scale of Ti is set in a metallic crystal, and carries over to other materials less well. On such scales r²SCAN's binding energies of gases were off from measurements by -0.1 to +0.1 eV for Sn, -1.2 to -0.3 eV for Ti, -1.1 to -0.3 eV for Cr, +0.3 to +0.4 eV for Fe and +0.2 to +0.9 eV for Co (at most 0.3%), and no other element was tested. A distance between such a line and another element's has that error too, and shifts between like compounds should be surer. On the molecules by which we chose the PAW files, r²SCAN's shifts differed on average from those of all-electron PySCF, whose whole core relaxes, by 0.09 eV for Ti (3%; 3 molecules; 0.10 eV in the final-state part alone), 0.04 eV for N (1%; 8 molecules; 0.02 eV in the final-state part alone), 0.05 eV for C (1%; 10 molecules; 0.03 eV in the final-state part alone) and 0.04 eV for Ge (1%; 5 molecules; 0.10 eV in the final-state part alone). In tests on a few insulators and semiconductors, a line moved by 0.03 eV on average and 0.16 at most with the holes twice as far apart, at the same coverage (21 holes, in PBEsol); by 0.03 eV on average and 0.10 at most with a thicker slab (9 holes, in PBEsol); by 0.01 eV on average and 0.08 at most with a finer k-mesh (15 holes, in PBEsol); by 0.03 eV on average and 0.13 at most with a cutoff of 600 eV and exact projectors (9 holes, in r²SCAN). No shift of a surface species from a free molecule was checked against measurements, and such a one also has the error of the face's vacuum level. The lines are for this coverage, and include the field of the species in the other cells. In three PBEsol tests outside metals, a quarter of the coverage moved a line by 0.14 to 0.37 eV, or 14 to 27% of the species' change to the vacuum level. A line also depends on its structure: bonds 0.02 Å shorter moved one molecule's Hf 4f by 0.22 eV.", "substrate": {"about": "Its own lines are of a hole on one atom near the clean slab's middle, which is only 4 Å under its outermost atoms, moved by their initial-state shifts to the mean of that element's atoms there.", "binding_energy_eV": {"Ge 3d5/2": {"r²SCAN": 33.66, "HSE06": 33.71, "PBEsol": 33.7}}, "standard_deviation_of_those_atoms'_levels_in_r²SCAN_eV": {"Ge": 0.12}, "electronic_permittivity_in_the_slab's_middle_in_r²SCAN": 14.3, "change_of_the_vacuum_level_from_the_clean_face's_in_r²SCAN_eV": -0.95}, "lines": [{"line": "Ti 2p3/2", "atom": "Ti1", "which_is": "Ti in C6H18N3Ti, bonded to 3 N, and to Ge of the surface", "atoms_like_it_with_itself": 1, "bond_lengths_ang": {"N": [1.87, 1.88, 1.88], "surface Ge": [2.68]}, "height_over_the_clean_face's_outermost_heavy_atom_ang": 2.8, "doubt": "Its energy was slow to settle, probably as electrons drifted into a level that the hole pulls down. So every functional's value may include some or all of that transfer, and a measured line may be split, or lie higher. ", "binding_energy_eV": {"r²SCAN": 460.17, "HSE06": 460.01, "PBEsol": 459.91}, "shifts": [{"from": "free Ti(NMe2)4's Ti bonded to 4 N", "eV": {"r²SCAN": -0.41, "HSE06": -0.56, "PBEsol": -0.4}, "initial-state_part_in_r²SCAN_eV": 1.23, "final-state_part_in_r²SCAN_eV": -1.64}], "in_r²SCAN": {"bader_charge_without_and_with_the_hole_e": [1.88, 1.54], "species'_gain_of_bader_electrons_with_the_hole": 0.49, "correction_for_the_hole's_images_already_included_eV": 2.8}}, {"line": "N 1s", "atom": "N2", "which_is": "N in C6H18N3Ti, bonded to 2 C and Ti", "atoms_like_it_with_itself": 3, "bond_lengths_ang": {"C": [1.44, 1.45], "Ti": [1.88]}, "height_over_the_clean_face's_outermost_heavy_atom_ang": 3.8, "binding_energy_eV": {"r²SCAN": 402.9, "HSE06": 402.92, "PBEsol": 403.04}, "shifts": [{"from": "free Ti(NMe2)4's N bonded to 2 C and Ti", "eV": {"r²SCAN": 0.07, "HSE06": 0.03, "PBEsol": 0.05}, "initial-state_part_in_r²SCAN_eV": 1.42, "final-state_part_in_r²SCAN_eV": -1.35}], "in_r²SCAN": {"bader_charge_without_and_with_the_hole_e": [-1.26, -1.19], "species'_gain_of_bader_electrons_with_the_hole": 0.26, "correction_for_the_hole's_images_already_included_eV": 2.98}}, {"line": "C 1s", "atom": "C3", "which_is": "C in C6H18N3Ti, bonded to 3 H and N", "atoms_like_it_with_itself": 6, "bond_lengths_ang": {"H": [1.09, 1.1, 1.1], "N": [1.44]}, "height_over_the_clean_face's_outermost_heavy_atom_ang": 4.8, "binding_energy_eV": {"r²SCAN": 290.88, "HSE06": 290.87, "PBEsol": 290.83}, "shifts": [{"from": "free Ti(NMe2)4's C bonded to 3 H and N (the mean of 8 such atoms, at 290.83 eV in r²SCAN, which lie from 290.77 to 290.88)", "eV": {"r²SCAN": 0.05, "HSE06": 0.02, "PBEsol": 0.03}, "initial-state_part_in_r²SCAN_eV": 1.11, "final-state_part_in_r²SCAN_eV": -1.06}], "in_r²SCAN": {"bader_charge_without_and_with_the_hole_e": [0.42, -0.74], "species'_gain_of_bader_electrons_with_the_hole": 0.19, "range_of_the_like_atoms'_initial-state_shifts_from_this_one_eV": [-0.09, 0.05], "correction_for_the_hole's_images_already_included_eV": 3.2}}, {"line": "Ge 3d5/2", "atom": "Ge4", "which_is": "surface Ge bonded to 3 Ge, and to Ti of the species", "atoms_like_it_with_itself": 1, "bond_lengths_ang": {"Ge": [2.48, 2.48, 2.53], "species Ti": [2.68]}, "height_over_the_clean_face's_outermost_heavy_atom_ang": 0.2, "binding_energy_eV": {"r²SCAN": 33.26, "HSE06": 33.35, "PBEsol": 33.34}, "shifts": [{"from": "the substrate's own line", "eV": {"r²SCAN": -0.39, "HSE06": -0.35, "PBEsol": -0.36}, "initial-state_part_in_r²SCAN_eV": -0.43, "final-state_part_in_r²SCAN_eV": 0.04}], "in_r²SCAN": {"bader_charge_without_and_with_the_hole_e": [-0.28, -0.54], "correction_for_the_hole's_images_already_included_eV": 2.44}}], "agreement_of_the_functionals": {"shifts_whose_sign_they_agree_on": 2, "shifts_whose_sign_they_disagree_on": 0, "other_shifts_within_0.1_eV_of_zero_in_one_or_more": 2, "their_mean_span": "0.07 eV, or 30% of the shifts' mean size"}, "clean_face's_top_atoms'_binding_energies_in_r²SCAN_eV": ["Ge bonded to H and 3 Ge, 0.0 Å deep: 33.81", "Ge bonded to 4 Ge, 1.3 Å deep: 33.65"], "structure": {"about": "In Å, with z along the outward normal. The atoms with lines are numbered, and the rest of the species and the slab's nearest atoms follow.", "cell_ang": [[11.313, 0.0, 0.0], [0.0, 11.313, 0.0], [0.0, 0.0, 25.0]], "atoms": ["Ti1 0.00 0.00 0.00", "N2 1.02 -1.22 1.01", "C3 2.03 -1.13 2.02", "Ge4 0.82 -0.18 -2.54", "C -0.70 2.77 1.07", "N 0.22 1.76 0.62", "C 1.61 2.19 0.69", "H -0.62 3.68 0.45", "H -1.73 2.41 1.01", "H -0.50 3.06 2.11", "H 2.28 1.42 0.29", "H 1.91 2.40 1.72", "H 1.77 3.10 0.09", "C -2.58 0.38 -0.76", "N -1.82 -0.42 0.17", "C -2.62 -1.27 1.02", "H -1.92 1.04 -1.34", "H -3.32 1.01 -0.25", "H -3.11 -0.25 -1.49", "H -1.98 -1.89 1.64", "H -3.26 -0.67 1.67", "H -3.27 -1.93 0.42", "C 0.71 -2.59 0.64", "H 2.21 -0.09 2.29", "H 1.73 -1.66 2.93", "H 2.98 -1.57 1.68", "H -0.06 -2.62 -0.14", "H 1.59 -3.11 0.24", "H 0.32 -3.16 1.50", "H -2.32 -2.72 -1.36", "H 3.41 3.05 -1.37", "H 3.11 -2.39 -1.37", "H 8.65 3.38 -1.33", "Ge -0.93 -1.15 -4.01", "Ge 1.79 1.60 -3.98", "Ge 2.61 -1.95 -2.77", "H 5.75 0.49 -1.34", "H 0.16 -5.20 -1.34", "Ge 8.28 3.71 -2.79", "Ge 5.43 0.86 -2.80", "Ge -1.95 -3.04 -2.82", "Ge 7.33 1.81 -4.03", "Ge -0.19 -4.81 -2.80", "Ge 3.69 2.63 -2.82"]}, "run_times": ["the ground state of a slab in VASP, in PBEsol and then r²SCAN, with its answer to a field (107 atoms): 1,558 s on 16 vCPUs (Intel Xeon).", "the ground state of a slab in VASP, in PBEsol and then r²SCAN and then HSE06 (107 atoms): 2,417 s on 16 vCPUs (Intel Xeon).", "a core hole of a slab in VASP, in PBEsol and then r²SCAN, 4 runs (107 atoms): 573 to 808 s each on 16 vCPUs (AMD EPYC, Intel Xeon).", "a core hole of a slab in VASP, in PBEsol and then r²SCAN and then HSE06, 4 runs (107 atoms): 1,911 to 2,043 s each on 16 vCPUs (AMD EPYC, Intel Xeon)."]}